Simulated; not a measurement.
{"material": "amorphous In₃₇Mg₂₇Sn₁₉W₁₇ oxide", "nominal_atomic_percent": {"In": 13.63, "Mg": 9.94, "O": 63.17, "Sn": 7.0, "W": 6.26}, "how_its_cells_were_made": "The learned potential PET-MAD-S 1.6 cooled 6 melts of about 100 atoms (starting temperature 3000 to 3400 K) at 65 to 75 K/ps, with its pressure corrected to DFT's, to 45% of their starting temperature, and then to 300 K in a few ps. VASP, in r²SCAN+rVV10 without spin, then relaxed each glass's atoms and volume at 0 K. Springs kept the hot anions from pairing. So fast a quench leaves more disorder than a real glass has, and the composition may really crystallise or unmix.", "cell": "Number 5 of 6. One cell's values scatter about the glass's.", "atoms_in_the_cell": {"In": 12, "Mg": 10, "O": 63, "Sn": 7, "W": 7}, "structure": {"method": "A learned potential's quench, last relaxed in r²SCAN+rVV10 by our DFT code.", "cubic_cell_side_angstrom": 10.73, "positions_angstrom": {"In": [[8.2, 6.71, 9.75], [4.85, 3.28, 5.22], [4.92, 0.72, 3.47], [1.94, 2.94, 2.63], [6.67, 7.98, 2.12], [2.11, 9.89, 2.17], [4.09, 8.69, 5.16], [10.2, 4.11, 10.51], [9.71, 5.92, 2.59], [2.41, 4.97, 10.24], [5.82, 3.37, 8.47], [9.46, 1.79, 2.11]], "Mg": [[6.54, 0.98, 6.51], [10.09, 7.0, 5.8], [5.24, 5.81, 10.2], [3.89, 0.24, 7.66], [6.22, 6.06, 4.49], [2.9, 3.21, 7.77], [0.04, 4.55, 7.55], [6.89, 0.98, 0.45], [1.41, 0.19, 9.74], [4.57, 6.03, 7.19]], "O": [[8.78, 2.88, 9.65], [7.41, 2.48, 1.77], [0.11, 0.21, 5.36], [3.7, 5.96, 0.66], [4.91, 10.39, 9.49], [1.02, 6.03, 6.76], [0.31, 2.81, 1.27], [10.49, 0.74, 8.85], [6.61, 5.41, 8.74], [4.64, 7.52, 9.09], [9.62, 7.82, 1.65], [9.67, 8.19, 9.86], [3.2, 3.04, 0.76], [7.61, 6.15, 3.01], [5.96, 4.24, 3.48], [1.15, 3.89, 9.05], [8.0, 10.2, 5.99], [1.95, 7.89, 1.77], [5.64, 2.12, 10.07], [5.37, 10.0, 6.6], [3.37, 2.12, 4.13], [9.35, 5.33, 8.67], [8.86, 0.79, 0.32], [2.83, 10.46, 5.74], [5.09, 0.95, 1.42], [2.65, 4.85, 3.17], [9.62, 8.54, 4.56], [1.88, 2.02, 6.63], [2.26, 9.62, 8.45], [2.75, 0.28, 0.54], [3.35, 4.6, 6.09], [5.15, 7.09, 3.19], [4.04, 4.63, 8.81], [6.13, 1.67, 4.74], [0.62, 5.64, 0.75], [8.61, 5.06, 0.88], [0.28, 8.47, 6.95], [0.58, 9.7, 0.43], [6.04, 4.89, 6.13], [7.09, 8.53, 8.83], [1.45, 0.83, 3.18], [9.03, 3.87, 3.18], [3.18, 7.58, 6.87], [9.37, 4.85, 5.91], [4.74, 2.14, 7.14], [0.19, 6.1, 4.18], [9.99, 2.56, 6.95], [6.57, 7.11, 0.21], [9.62, 10.41, 2.58], [0.81, 3.02, 4.52], [8.87, 1.38, 4.23], [2.78, 7.22, 4.34], [3.06, 1.57, 9.12], [7.27, 9.5, 3.54], [8.22, 7.08, 6.66], [7.67, 0.64, 8.25], [5.63, 7.44, 5.89], [1.56, 7.04, 9.38], [4.67, 8.64, 0.89], [6.02, 4.51, 0.77], [7.12, 9.58, 0.64], [7.54, 3.01, 7.31], [3.91, 9.7, 3.34]], "Sn": [[9.59, 3.1, 4.97], [1.92, 5.51, 4.99], [0.52, 7.63, 0.36], [6.93, 8.65, 6.86], [3.37, 6.65, 2.46], [9.2, 9.62, 0.62], [7.83, 5.09, 7.15]], "W": [[3.96, 1.58, 0.03], [8.84, 10.06, 4.29], [1.67, 1.02, 5.17], [5.5, 8.77, 10.06], [1.72, 8.02, 7.81], [7.14, 4.26, 2.08], [9.09, 1.71, 8.35]]}}, "density": {"method": "The volume that VASP's r²SCAN+rVV10 gave after the learned potential's quench.", "known_error": "It was 4% from the measured density (root mean square) in 45 oxide glasses and dense films.", "g_per_cm3": 6.38}, "thermal_conductivity": {"method": "Calculated by the harmonic theory of Allen and Feldman, in r²SCAN+rVV10 without spin, by our plane-wave PAW DFT code. That relaxed the cell's atoms again at its volume, to 0.003 eV/Å, and found its force constants by perturbation theory, at 500 eV and Γ. They were interpolated to 4×4×4 wavevectors, with the long-ranged forces of the Born charges. A mode's diffusivity sums its couplings to the others by the heat flux, and we gave that sum's delta function a Gaussian's standard deviation of 1.1 meV, which is four spacings of the lower half of the modes. The modes have Bose–Einstein statistics, and the structure is frozen at every temperature. Anharmonicity, the long free paths of sound waves, any electrons' heat and a film's interfaces are left out.", "known_error": "It usually reads low, and it failed its check on films. For about 55 bulk oxide glasses at room temperature, it gave a median 0.8 of the measured value, and 0.65 to 1.1 for eight in ten. About a quarter of those were measured as diffusivities, which we multiplied by our own heat capacities. For 19 oxide and nitride films the median was 0.8 too, but that range was 0.5 to 1.6, and it predicted the changes between one laboratory's films no better than assuming none. In–Zn and In–Ga–Zn oxides read 0.45 to 0.75, and no oxide of Hf or Zr could be checked. Other temperatures are nearly unchecked, and the cold values can be much lower still, as Si₃N₄'s was at 100 K.", "at_300_k_w_per_m_k": 0.726, "along_x_y_and_z_at_300_k_w_per_m_k": [0.698, 0.759, 0.722], "by_temperature_w_per_m_k": {"100 K": 0.371, "150 K": 0.512, "200 K": 0.611, "250 K": 0.679, "300 K": 0.726, "400 K": 0.785, "500 K": 0.817, "600 K": 0.836}}, "dielectric_response": {"method": "Perturbation theory in r²SCAN+rVV10 by our DFT code, on a shifted 2×2×2 mesh, with the ions' part from the harmonic modes at Γ. One soft mode can dominate that part in a cell.", "known_error": "These weren't themselves checked against measurements. In 356 oxide cells both constants were a median 2% above those of a method in VASP, whose static constant erred by about 25% against measured oxides. That one was 1.6 to 1.8 times too high for five of nine films with much La or Zr, and only 0.4 to 0.6 of the four highest measured constants, those of Nb₂O₅, SrTa₂O₆, LaLuO₃ and a bismuth borate.", "electronic_dielectric_constant": 4.05, "static_dielectric_constant": 16.3, "mean_born_charges_e": {"In": 3.35, "Mg": 2.28, "O": -2.05, "Sn": 4.03, "W": 5.45}}, "run_times": ["r²SCAN+rVV10 relaxation, perturbation theory with a field and Allen–Feldman sums in our DFT code (99 atoms): 663 s on 16 vCPUs (AMD EPYC)."]}